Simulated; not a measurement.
{"formula": "ScPt", "space_group": "Pm-3m", "property": "relaxed structure and ground state", "method": {"name": "PBE", "program": "VASP 6.6.1", "in_general": "The crystal is relaxed with density functional theory in VASP, a plane-wave PAW code, using PBE, a GGA functional, with spin. DFT starts from a learned potential's guess (PET-MAD or PET-OMat) where that lies near the starting structure, and from the starting structure too where the guess goes far. A few collinear magnetic orders are tried wherever a moment survives, and the relaxation keeps the starting symmetry unless such an order lowers it. All this is at 0 K, for perfectly ordered crystals, without zero-point energy, spin–orbit coupling, a Hubbard U or long-range dispersion forces. VASP gives the energies, forces and stresses, and our own optimiser moves the atoms and the cell, with the stress corrected for the finite cutoff."}, "values": {"volume_Å3_per_atom": 18.02, "density_g_per_cm3": 11.06, "formation_energy_eV_per_atom": -1.221, "band_gap_eV": 0.0, "magnetic_order": "none"}, "structure": {"cell": {"a": 3.303}, "sites": [["Sc", "1a", 0, 0, 0], ["Pt", "1b", 0.5, 0.5, 0.5]], "relaxed_in": "PBE", "starting_structure": "a measured one from the Crystallography Open Database", "before_relaxation": {"space_group": "Pm-3m", "cell": {"a": 3.268}, "sites": [["Sc", "1a", 0, 0, 0], ["Pt", "1b", 0.5, 0.5, 0.5]]}}, "measured": ["Measured at an unlisted temperature: a = 3.268 Å (Physical Review, Section A 137, 119, 1965; COD 1523662). The relaxed volume is 3.2% larger."], "notes_on_the_results": {"notes": ["Relaxed ScPt: space group Pm-3m, 2 atoms in the primitive cell, 18.02 Å³ per atom, 11.06 g/cm³", "Neighbours: Sc has 8 Pt at 2.86 Å and 6 Sc at 3.30 Å. Pt has 8 Sc at 2.86 Å and 6 Pt at 3.30 Å.", "Formation energy: −1.221 eV per atom, from hcp Sc (space group P6_3/mmc) and fcc Pt (space group Fm-3m).", "Magnetism: no moments. No lower state came from starting with parallel spins.", "Band gap (PBE): none, so it is a metal. The density of states at the Fermi level, averaged over about 0.1 eV, is 0.63 per eV per atom."]}, "run_times": {"this_calculation": ["VASP, PBE single point, 3 runs (2 atoms, light settings): from 7 s (1,024 k-points) to 16 s (128 k-points, spin-polarised) on 16 vCPUs, summing to 36 s.", "The learned potential PET-OMat, finite-difference Hessian to precondition DFT's relaxation, 2 runs (2 atoms): 8 to 14 s each on 4 vCPUs.", "VASP, PBE relaxation, 2 runs (2 atoms, 2 steps): 13 s (1,372 k-points) and 18 s (3,456 k-points) on 16 vCPUs (AMD EPYC).", "VASP, PBE single point with band energies (2 atoms, 1,372 k-points, bands at 118 k-points): 13 s on 16 vCPUs (AMD EPYC).", "Together these used 23 vCPU-minutes."]}}